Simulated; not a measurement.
{"material": "amorphous Zr₅₁Ga₂₆W₂₃ oxide", "family": "optical oxide films and glasses", "design": {"base": "Zr", "second": "Ga", "second_percent": 26, "third": "W", "third_percent": 23, "fourth": null, "fourth_percent": 0}, "nominal_atomic_percent": {"Ga": 8.39, "O": 67.74, "W": 7.42, "Zr": 16.45}, "method": "One cell of this glass, which learned potentials quenched from the melt and DFT then relaxed. One cell's values scatter about the glass's. Springs kept the hot anions from pairing. So fast a quench leaves more disorder than a real glass has, and the composition may really crystallise or unmix. VASP then calculated the cells in r²SCAN+rVV10 at one k-point, without spin. A cell counts as relaxed if no force is over 0.15 eV/Å. A learned potential proposes how the ions follow a strain or a field, and directions in which it slides are pinned. That can leave one cell's modulus a fifth too high. The moduli are Voigt's averages, an upper bound. Neighbours are counted within 1.32 times the cation's usual distance to its three nearest anions, and their means are over the cations. The mean bond length averages each kind of bond's median. The formation energy is from the elements' crystals and molecules, whose runs had their own cutoff and k-meshes, with no correction. The electrons' responses are plain r²SCAN's. The spectrum is of independent electrons on a finer mesh, with the empty bands raised by HSE06's shift. Tauc's line is fitted where α is 30,000 to 200,000 per cm, and no gap is given where it ends well below the cells' lowest transitions. The index is at 633 nm, from ε∞ in a finite field, with that spectrum's dispersion.", "check_against_measurements": {"summary": "Against measurements on dense films and bulk glasses of oxides and oxynitrides, this method's mean error, and its root-mean-square error in a change, were: density 1% low and 5% (45 cases); Young's modulus 18% low and 21% (29 cases); index 1% high and 3% (34 cases); dielectric constant κ 3% low and 37% (76 cases); Tauc gap 13% low and 23% (31 cases, and 1 with no value). Over amorphous materials of all sorts, they were 1% high and 2% for 50 bond lengths, and 1% high and 13% for 53 coordination numbers. No formation energy or thermal conductivity was compared.", "properties": {"density": {"bar": "met", "least_change_taken_as_resolved": "12%"}, "Young's modulus": {"bar": "missed, with an error in a change of 21% (23% among films), against a bar of 11% and 64% for predicting no change", "least_change_taken_as_resolved": "26%"}, "refractive index": {"bar": "missed, with an error in a change of 4.1% among films, against a bar of 3.5% and 19% for predicting no change", "least_change_taken_as_resolved": "7%"}, "dielectric constant κ": {"bar": "missed, with an error in a change of 37% (45% among films), against a bar of 15% and 90% for predicting no change", "least_change_taken_as_resolved": "57%"}, "Tauc gap": {"bar": "missed, with an error in a change of 23%, against a bar of 9% and 39% for predicting no change", "least_change_taken_as_resolved": "26%"}, "mean bond length": {"bar": "missed, with an error in a change of 2.7% among films, against a bar of 2% and 22% for predicting no change", "least_change_taken_as_resolved": "4%"}, "mean coordination number": {"bar": "missed, with an error in a change of 13% (15% among films), against a bar of 10% and 69% for predicting no change", "least_change_taken_as_resolved": "17%"}}}, "known_limit": "In the comparison with measurements, five of nine films with much La or Zr had a calculated κ of 1.6 to 1.8 times the measured one, though two of LaLuO₃ had a third too little. So a rise in κ that comes from adding either may not be real.", "atoms_in_the_cell": {"Ga": 8, "O": 65, "W": 7, "Zr": 16}, "density_g_per_cm3": 5.683, "youngs_modulus_gpa": 95.407, "mean_coordination": 5.613, "mean_bond_length_angstrom": 2.015, "formation_energy_ev_per_atom": -2.888, "static_dielectric_constant": 16.701, "refractive_index": 2.053, "tauc_gap_ev": 4.264, "bulk_modulus_gpa": 79.366, "shear_modulus_gpa": 36.705, "electronic_dielectric_constant": 4.048, "hse06_gap_between_levels_at_gamma_ev": 4.173, "failures": [], "structure_from_the_learned_potential": {"cubic_cell_side_angstrom": 10.939, "positions_angstrom": {"Ga": [[8.496, 0.726, 3.498], [6.144, 9.548, 9.606], [1.592, 9.687, 9.307], [0.053, 1.98, 4.704], [3.772, 6.934, 8.3], [1.243, 8.604, 1.504], [7.686, 0.709, 0.469], [3.665, 8.529, 0.101]], "O": [[3.118, 9.371, 4.78], [7.264, 2.096, 3.884], [2.874, 7.533, 1.411], [5.895, 0.675, 1.311], [0.254, 8.509, 8.784], [1.327, 8.106, 3.448], [1.554, 2.974, 4.017], [0.194, 6.268, 5.29], [2.107, 9.737, 0.233], [8.561, 7.606, 10.693], [5.383, 6.831, 7.329], [2.903, 5.83, 3.577], [0.474, 4.686, 2.248], [0.26, 10.085, 2.279], [9.853, 2.047, 3.227], [5.211, 5.518, 1.202], [4.673, 0.949, 4.023], [3.807, 2.352, 10.187], [7.669, 10.021, 10.511], [10.189, 9.622, 10.919], [9.527, 1.565, 10.49], [10.78, 7.416, 1.396], [1.955, 4.309, 0.084], [3.553, 3.63, 2.021], [4.521, 9.252, 7.048], [9.047, 5.727, 3.134], [7.908, 2.486, 1.225], [0.858, 2.983, 8.693], [1.136, 5.898, 8.704], [9.987, 5.094, 7.372], [5.019, 2.197, 7.57], [8.906, 2.96, 8.421], [6.802, 4.86, 3.546], [0.907, 0.42, 4.85], [7.904, 4.911, 0.814], [9.464, 8.169, 3.608], [9.177, 10.627, 4.901], [6.56, 0.373, 6.216], [5.451, 8.182, 10.65], [2.163, 10.446, 7.634], [7.329, 7.615, 2.028], [3.124, 8.369, 9.283], [5.292, 6.935, 3.858], [5.966, 3.644, 10.005], [1.229, 1.994, 1.414], [7.052, 1.534, 9.756], [0.658, 8.791, 6.104], [7.757, 5.724, 6.15], [10.257, 2.283, 6.434], [10.083, 4.457, 10.361], [7.282, 8.131, 5.65], [9.361, 3.951, 4.816], [7.279, 6.086, 9.007], [4.983, 0.008, 9.394], [8.8, 10.865, 1.815], [4.689, 3.623, 4.817], [3.891, 5.535, 9.399], [7.143, 8.835, 8.195], [9.147, 7.618, 7.546], [4.359, 9.437, 2.329], [0.678, 0.417, 9.656], [7.281, 3.286, 6.47], [9.2, 10.658, 7.917], [2.559, 7.341, 6.921], [6.881, 10.175, 3.56]], "W": [[7.183, 6.901, 7.396], [5.408, 10.808, 2.831], [9.028, 3.818, 6.562], [5.256, 1.824, 9.266], [0.758, 4.451, 9.666], [1.744, 3.427, 2.316], [2.874, 9.177, 6.556]], "Zr": [[4.182, 4.349, 10.861], [6.894, 6.551, 0.321], [0.182, 7.039, 7.125], [10.926, 6.44, 3.369], [8.346, 3.769, 2.843], [10.251, 1.398, 8.478], [3.426, 7.746, 3.421], [9.229, 8.921, 9.236], [4.72, 4.933, 3.375], [5.888, 2.197, 5.474], [0.108, 9.661, 4.407], [7.865, 9.982, 6.357], [7.479, 6.872, 3.957], [10.879, 0.44, 0.667], [8.09, 3.409, 10.347], [9.141, 8.651, 1.535]]}}, "structure_relaxed_by_dft": {"cubic_cell_side_angstrom": 10.828, "positions_angstrom": {"Ga": [[8.394, 0.803, 3.62], [6.118, 9.381, 9.601], [1.761, 9.648, 9.008], [0.114, 2.051, 4.681], [3.725, 6.848, 8.217], [1.114, 8.542, 1.295], [7.345, 0.616, 0.781], [3.672, 8.512, 0.127]], "O": [[3.413, 9.272, 4.378], [7.151, 2.124, 3.949], [2.626, 7.32, 1.09], [5.648, 0.502, 1.691], [0.34, 8.523, 8.603], [1.31, 8.035, 3.321], [1.555, 3.11, 4.068], [0.288, 6.217, 5.161], [2.05, 9.762, 0.146], [8.487, 7.541, 10.534], [5.389, 6.725, 7.326], [2.587, 5.487, 3.086], [0.147, 4.542, 2.25], [0.297, 10.08, 2.182], [9.757, 2.022, 3.237], [5.169, 5.475, 1.174], [4.478, 0.913, 4.223], [3.758, 2.263, 10.171], [7.544, 9.844, 10.66], [10.078, 9.695, 10.797], [9.741, 1.713, 10.404], [10.553, 7.363, 1.325], [1.919, 4.412, 0.207], [3.614, 3.457, 1.977], [4.649, 9.141, 6.738], [8.828, 5.743, 3.202], [7.841, 2.364, 1.309], [0.92, 3.084, 8.639], [1.247, 5.986, 8.572], [9.975, 5.097, 7.323], [4.944, 2.188, 7.573], [8.819, 2.969, 8.343], [6.685, 4.763, 3.531], [0.938, 0.455, 4.747], [7.895, 4.787, 0.877], [9.335, 8.168, 3.54], [9.052, 10.514, 4.952], [6.478, 0.417, 6.257], [5.409, 7.927, 10.484], [2.374, 10.373, 7.312], [7.176, 7.531, 1.976], [3.217, 8.385, 9.138], [5.017, 6.735, 3.809], [5.941, 3.552, 9.95], [1.296, 2.113, 1.522], [7.018, 1.421, 9.839], [0.835, 8.746, 5.88], [7.746, 5.615, 6.097], [10.19, 2.293, 6.405], [9.984, 4.584, 10.19], [7.175, 7.986, 5.648], [9.363, 3.936, 4.791], [7.333, 5.918, 8.93], [4.951, 10.777, 9.382], [8.369, 10.596, 2.122], [4.515, 3.633, 4.894], [3.818, 5.397, 9.255], [7.121, 8.718, 8.181], [9.113, 7.593, 7.407], [4.108, 9.143, 1.983], [0.893, 0.483, 9.338], [7.2, 3.274, 6.441], [9.083, 10.594, 7.896], [2.671, 7.314, 6.72], [6.357, 9.703, 3.831]], "W": [[7.184, 6.798, 7.356], [4.965, 10.439, 3.102], [8.93, 3.856, 6.53], [5.232, 1.786, 9.263], [0.798, 4.564, 9.58], [1.741, 3.64, 2.381], [3.013, 9.104, 6.207]], "Zr": [[4.117, 4.279, 10.783], [6.865, 6.412, 0.273], [0.27, 7.01, 6.964], [10.717, 6.391, 3.251], [8.336, 3.729, 2.857], [10.209, 1.43, 8.351], [3.243, 7.486, 3.063], [9.223, 8.868, 9.146], [4.681, 4.721, 3.312], [5.748, 2.196, 5.515], [0.077, 9.624, 4.258], [7.724, 9.864, 6.353], [7.249, 6.833, 3.906], [0.34, 0.533, 0.505], [8.134, 3.282, 10.315], [8.91, 8.677, 1.487]]}}, "run_times": ["melt and quench on the learned potential PET-MAD-S 1.6 (with VASP's single points, to correct its pressure), 6 runs (96 to 100 atoms): 4,839 to 6,131 s each on 4 vCPUs (AMD EPYC, Intel Xeon).", "r²SCAN+rVV10 relaxation in VASP, 6 runs (96 to 100 atoms): 817 to 3,937 s each on 16 vCPUs (AMD EPYC).", "r²SCAN response to a field in VASP, 4 runs (96 to 100 atoms): 1,452 to 2,703 s each on 16 vCPUs (AMD EPYC, Intel Xeon).", "r²SCAN response to a field in VASP (again, by damped steps, as the Born charges had missed their sum rule), 2 runs (96 atoms): 2,038 to 3,277 s each on 16 vCPUs (AMD EPYC, Intel Xeon).", "r²SCAN+rVV10 force constants in VASP, 4 runs (96 to 100 atoms): 508 to 1,085 s each on 16 vCPUs (AMD EPYC, Intel Xeon).", "r²SCAN+rVV10 elastic constants in VASP, 6 runs (96 to 100 atoms): 1,430 to 2,156 s each on 16 vCPUs (AMD EPYC, Intel Xeon).", "HSE06 levels in VASP, 4 runs (96 to 100 atoms): 153 to 321 s each on 16 vCPUs (AMD EPYC, Intel Xeon).", "r²SCAN optical spectrum in VASP, 4 runs (96 to 100 atoms): 593 to 1,074 s each on 16 vCPUs (AMD EPYC)."]}